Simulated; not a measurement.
{"formula": "C9H9N3O4", "space_group": "P-1", "property": "refractive index and optical absorption", "method": {"name": "r²SCAN+rVV10 by independent particles, moved to HSE06's gap, without excitons, local fields, phonons or spin–orbit coupling", "program": "dft", "known_error": "In our tests on three crystals of molecules or rare-gas atoms the refractive index was 6 to 9% too high, partly because their relaxed cells are denser than the measured ones."}, "notes": ["Local fields, which are strong in a molecule or a molecular ion, would lower the index most along its bonds, and can halve the birefringence, though they hardly changed a carbonate's.", "The onsets rest on HSE06's gap, which is too narrow in such crystals, and leave out excitons, which lower a real edge and so take back much of that error, or reverse it. In our two tests, that gap lay 0.3 and 0.4 eV above the measured edge of absorption.", "Coordinates of k are in the reciprocal axes of the conventional cell.", "The remaining notes are on the crystal's structure and ground state.", "In a crystal of molecules, the gap in r²SCAN+rVV10 was typically 35 to 45% narrower than by G₀W₀ in our tests."], "values": {"refractive_index_at_long_wavelengths": 1.68, "electronic_permittivity": 2.84, "refractive_index_at_589_nm": 1.72, "refractive_index_at_589_nm_by_polarisation": {"at 21° from a": 1.49, "perpendicular to the ac plane": 1.8, "at 20° from c": 1.84}, "birefringence_at_long_wavelengths": 0.316, "birefringence_at_589_nm": 0.347, "abbe_number": 31, "onset_of_direct_absorption_at_1_per_μm_eV": 5.13, "onset_above_band_gap_eV": 0.12, "onset_of_direct_absorption_at_10_per_μm_eV": 5.3, "direct_absorption_at_589_nm_per_μm": 0, "efficiency_of_an_ideal_solar_cell_0.5_μm_thick_by_direct_absorption_percent": 0.0}, "structure": {"cell": {"a": 6.756, "b": 7.734, "c": 10.129, "alpha": 76.08, "beta": 91.07, "gamma": 68.38}, "sites": [["C", "2i", 0.0032, 0.2459, 0.2722], ["C", "2i", 0.1164, 0.615, 0.6528], ["C", "2i", 0.1195, 0.1994, 0.0618], ["C", "2i", 0.161, 0.6595, 0.5173], ["C", "2i", 0.2646, 0.4819, 0.4918], ["C", "2i", 0.3189, 0.0411, 0.7629], ["C", "2i", 0.3446, 0.4315, 0.3672], ["C", "2i", 0.3688, 0.1365, 0.6337], ["C", "2i", 0.3846, 0.5517, 0.1382], ["H", "2i", 0.0604, 0.0849, 0.0686], ["H", "2i", 0.0945, 0.2886, 0.9574], ["H", "2i", 0.1243, 0.8001, 0.4478], ["H", "2i", 0.2889, 0.1389, 0.1009], ["H", "2i", 0.3068, 0.0962, 0.5505], ["H", "2i", 0.2783, 0.4936, 0.0992], ["H", "2i", 0.3644, 0.6913, 0.0715], ["H", "2i", 0.4502, 0.5506, 0.8495], ["H", "2i", 0.4565, 0.9144, 0.3644], ["O", "2i", -0.0013, 0.3279, 0.1404], ["O", "2i", 0.0974, 0.0748, 0.328], ["O", "2i", 0.3254, 0.5874, 0.2688], ["O", "2i", 0.4167, 0.2675, 0.3555], ["N", "2i", 0.1876, 0.4233, 0.7081], ["N", "2i", 0.2751, 0.3458, 0.6097], ["N", "2i", 0.2886, 0.9538, 0.8641]], "relaxed_in": "r²SCAN+rVV10", "starting_structure": "a measured one from the Crystallography Open Database"}, "ground_state": {"method": "r²SCAN+rVV10", "program": "dft", "energy_above_hull_meV_per_atom": 303, "magnetic_order": "none"}, "notes_on_the_results": {"notes": ["Every transition is moved up by 0.96 eV, which makes the least direct gap 5.10 eV, as in HSE06. The band gap in HSE06 is 5.01 eV, and without phonons nothing is absorbed between the two.", "The transition across r²SCAN+rVV10's least direct gap, at the zone-boundary point k = (0, 0, 0.5), is forbidden or nearly so: its Kane energy 2|p|²/m is under 0.01 eV. The first transition at that point whose mean Kane energy is 1 eV or more lies 0.25 eV higher.", "Some polarisation reaches 1 per μm at 5.11 eV, and at 5.36 eV all of them do, a spread of 0.25 eV. The first polarisation lies at 46° from b and the last at 35° from a, 88° apart.", "Up to 12 eV, the mean ε₂, smoothed by 0.1 eV, has peaks of 3.9 at 5.9 eV, 0.74 at 7.5 eV, 0.63 at 8.2 eV and 3.8 at 9.2 eV.", "The remaining notes are on the crystal's structure and ground state.", "Its volume ends 9% smaller and its cell's c ends 9% shorter than in the measured structure from which it began. The calculation leaves out thermal and zero-point expansion."]}, "run_times": {"this_property": ["HSE06 single point with band energies (50 atoms, 18 k-points, bands at 7 k-points): 30 s on 16 vCPUs (AMD EPYC).", "r²SCAN+rVV10 single point with independent-particle optics (50 atoms, 48 k-points, 202 bands, k·p interpolation between the k-points): 40 s on 16 vCPUs (AMD EPYC).", "r²SCAN+rVV10 single point with independent-particle optics (50 atoms, 48 k-points, 1 k-point for the optics, 75 empty bands): 25 s on 16 vCPUs (AMD EPYC).", "Together these used 25 vCPU-minutes."]}}